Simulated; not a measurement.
{"formula": "C9H6N2O", "space_group": "P-1", "property": "refractive index and optical absorption", "method": {"name": "r²SCAN+rVV10 by independent particles, moved to HSE06's gap, without excitons, local fields, phonons or spin–orbit coupling", "program": "dft", "known_error": "In our tests on three crystals of molecules or rare-gas atoms the refractive index was 6 to 9% too high, partly because their relaxed cells are denser than the measured ones."}, "notes": ["Local fields, which are strong in a molecule or a molecular ion, would lower the index most along its bonds, and can halve the birefringence, though they hardly changed a carbonate's.", "The onsets rest on HSE06's gap, which is too narrow in such crystals, and leave out excitons, which lower a real edge and so take back much of that error, or reverse it. In our two tests, that gap lay 0.3 and 0.4 eV above the measured edge of absorption.", "Coordinates of k are in the reciprocal axes of the conventional cell.", "The remaining notes are on the crystal's structure and ground state.", "In a crystal of molecules, the gap in r²SCAN+rVV10 was typically 35 to 45% narrower than by G₀W₀ in our tests."], "values": {"refractive_index_at_long_wavelengths": 1.75, "electronic_permittivity": 3.07, "refractive_index_at_589_nm": 1.8, "refractive_index_at_589_nm_by_polarisation": {"at 29° from a": 1.6, "at 43° from c": 1.8, "at 35° from b": 1.99}, "birefringence_at_long_wavelengths": 0.337, "birefringence_at_589_nm": 0.389, "abbe_number": 21, "onset_of_direct_absorption_at_1_per_μm_eV": 4.36, "onset_above_band_gap_eV": 0.1, "onset_of_direct_absorption_at_10_per_μm_eV": 4.4, "direct_absorption_at_589_nm_per_μm": 0, "efficiency_of_an_ideal_solar_cell_0.5_μm_thick_by_direct_absorption_percent": 0.0}, "structure": {"cell": {"a": 7.192, "b": 7.585, "c": 15.279, "alpha": 86.2, "beta": 86.23, "gamma": 66.61}, "sites": [["C", "2i", 0.0398, 0.1724, 0.2281], ["C", "2i", 0.1656, 0.792, 0.7965], ["C", "2i", 0.1554, 0.3287, 0.6824], ["C", "2i", 0.1725, 0.2949, 0.1022], ["C", "2i", 0.1846, 0.808, 0.5517], ["C", "2i", 0.1918, 0.1435, 0.0509], ["C", "2i", 0.2024, 0.5998, 0.1182], ["C", "2i", 0.2262, 0.4446, 0.0658], ["C", "2i", 0.2261, 0.4737, 0.548], ["C", "2i", 0.2326, 0.6405, 0.5042], ["C", "2i", 0.2695, 0.1397, 0.9648], ["C", "2i", 0.2763, 0.3077, 0.5021], ["C", "2i", 0.2878, 0.6394, 0.4146], ["C", "2i", 0.3019, 0.4392, 0.979], ["C", "2i", 0.3252, 0.2859, 0.9288], ["C", "2i", 0.3313, 0.3095, 0.4131], ["C", "2i", 0.3377, 0.4737, 0.369], ["C", "2i", 0.3568, 0.186, 0.702], ["H", "2i", 0.0379, 0.1882, 0.2984], ["H", "2i", 0.071, 0.3826, 0.7436], ["H", "2i", 0.0742, 0.2614, 0.6479], ["H", "2i", 0.1429, 0.0263, 0.2131], ["H", "2i", 0.1519, 0.0266, 0.0775], ["H", "2i", 0.2712, 0.178, 0.5342], ["H", "2i", 0.2887, 0.019, 0.9256], ["H", "2i", 0.2901, 0.7696, 0.3818], ["H", "2i", 0.342, 0.5556, 0.952], ["H", "2i", 0.3711, 0.1797, 0.3774], ["H", "2i", 0.3901, 0.279, 0.8625], ["H", "2i", 0.3811, 0.4719, 0.2997], ["O", "2i", 0.1049, 0.3138, 0.1875], ["O", "2i", 0.1673, 0.4916, 0.6344], ["N", "2i", 0.1461, 0.9446, 0.5909], ["N", "2i", 0.1806, 0.7272, 0.1613], ["N", "2i", 0.3283, 0.7589, 0.8167], ["N", "2i", 0.4825, 0.9228, 0.282]], "relaxed_in": "r²SCAN+rVV10", "starting_structure": "a measured one from the Crystallography Open Database"}, "ground_state": {"method": "r²SCAN+rVV10", "program": "dft", "energy_above_hull_meV_per_atom": 340, "magnetic_order": "none"}, "notes_on_the_results": {"notes": ["Every transition is moved up by 0.81 eV, which makes the least direct gap 4.30 eV, as in HSE06. The band gap in HSE06 is 4.26 eV, and without phonons nothing is absorbed between the two.", "The transition across r²SCAN+rVV10's least direct gap, at the zone-boundary point k = (0, 0, 0.5), is weak: its Kane energy 2|p|²/m is 0.03 eV, as a mean over polarisations. The first transition at that point whose mean Kane energy is 1 eV or more lies 0.18 eV higher.", "Some polarisation reaches 1 per μm at 4.34 eV, and at 4.60 eV all of them do, a spread of 0.26 eV. The first polarisation lies at 3° from b and the last at 33° from a, 80° apart.", "Up to 11 eV, the mean ε₂, smoothed by 0.1 eV, has peaks of 3.3 at 4.7 eV, 5.2 at 5.4 eV, 2.0 at 6.3 eV and 3.5 at 8.9 eV.", "The remaining notes are on the crystal's structure and ground state.", "Its volume ends 9% smaller than in the measured structure from which it began. The calculation leaves out thermal and zero-point expansion."]}, "run_times": {"this_property": ["HSE06 single point with band energies (72 atoms, 12 k-points, bands at 6 k-points): 62 s on 32 vCPUs (Intel Xeon).", "r²SCAN+rVV10 single point with independent-particle optics (72 atoms, 24 k-points, 296 bands, k·p interpolation between the k-points): 56 s on 16 vCPUs (Intel Xeon).", "r²SCAN+rVV10 single point with independent-particle optics (72 atoms, 24 k-points, 1 k-point for the optics, 103 empty bands): 51 s on 16 vCPUs (Intel Xeon).", "Together these used 62 vCPU-minutes."]}}